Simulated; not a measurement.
{"guest": "I", "face": "Rh(110)", "about": "I in place of Rh, from the face inwards. That bears on whether it gathers at the face of a growing film of Rh, or is buried in it.", "method": "Plane-wave PAW DFT in VASP 6.6.1, with its usual datasets at 450 eV. rev-vdW-DF2 made the structures, from the proposals of the learned potential PET-MAD. RPBE, BEEF-vdW and r²SCAN+rVV10 are single points on those, with all lengths scaled to each one's own lattice. The face is an ideal one, in a small cell with no other defect, and energies are electronic unless they say otherwise. The slab is Rh48, 9.3 Å thick with its lowest 12 atoms held, in a cell of 0.61 nm² by 22.9 Å. Its k-mesh is 3×3 for structures and 4×4 shifted for energies, which are extrapolated from a Gaussian smearing of 0.2 eV, and have a dipole correction. The slab's runs have no spin, and each state was tested for a magnet from one start in rev-vdW-DF2. Against rev-vdW-DF2's, lengths are +1.2% in RPBE, +1.2% in BEEF-vdW, -0.3% in r²SCAN+rVV10. The guest is counted from HI less ½ H2, in the gas, and the atom that it replaces from solid Rh.", "search": "One Rh atom was replaced in each of 4 of its planes. At each site, PET-MAD relaxed 32 starts up to 1.5 Å off the site, and DFT the lowest one or two that stayed within 2.4 Å of it and left the other atoms on theirs. Any structure in which whole planes of the film had slid was set aside, even if lower, since these values are for the unfaulted film. The guest may be lower between the atoms, on top of the face, or where a neighbour has filled the site, none of which is sought here, and nor is any barrier.", "known_errors": ["Our check against measurements, mostly quoted ones, had only lone atoms in pure metals, with no halogen and only two on a lattice site. It added the interstitials' zero-point energies. For the deepest H's energy against the enthalpy of solution in the bulk, in 14 cases (H), rev-vdW-DF2 was off by a mean 0.11 eV (24% of their mean size), and by 21% in the changes between them, which met our mark. The first figure is 42% in RPBE, 52% in BEEF-vdW and 23% in r²SCAN+rVV10. For the face's state against the deepest, beside the enthalpy of segregation, in 15 cases (C, S, Si and H), rev-vdW-DF2 was off by a mean 0.29 eV (23% of their mean size), and by 56% in the changes between them, which missed our mark. The first figure is 25% in RPBE, 25% in BEEF-vdW and 30% in r²SCAN+rVV10. Those on a lattice site were off by 0.70 eV (50%) and 0.75 eV (79%), against measurements that we had marked beforehand as weak.", "In random samples, the differences between a case's states and tops moved by a mean 0.01 eV (1% of their mean size) and at most 0.10 eV, in 174 cases, with two more k-points each way in rev-vdW-DF2. Lone atoms' formation energies then moved by a mean 0.01 eV (1% of their mean size) and at most 0.14 eV, in 171 cases. The Bader charges' grid wasn't tested.", "Our DFT code, a second code with its own datasets, differed on the energies between states and tops by a mean 0.02 eV (1% of their mean size) and at most 0.14 eV, in 122 cases, and in r²SCAN+rVV10 by a mean 0.02 eV (1% of their mean size) and at most 0.15 eV, in 122 cases. It didn't repeat the formation energies.", "On lattice sites, a larger slab moved those differences in rev-vdW-DF2 by a mean 0.11 eV (13% of their mean size) and at most 0.53 eV, in 18 cases, and the formation energies by a mean 0.09 eV (5% of their mean size) and at most 0.59 eV, in 20 cases.", "Between the atoms, a larger slab moved those differences in rev-vdW-DF2 by a mean 0.08 eV (4% of their mean size) and at most 0.37 eV, in 9 cases, and the formation energies by a mean 0.05 eV (4% of their mean size) and at most 0.20 eV, in 9 cases.", "With three times the starts, on the same potential, 1 of 119 states and 1 of 15 tops were new or over 0.05 eV lower."], "sites": [{"site_under_the_outermost_atoms_Å": 0.0, "the_guest_lies": "beside or over the vacancy, rather than in it", "formation_energy_eV": {"rev-vdW-DF2": -1.74, "RPBE": -0.97, "BEEF-vdW": -1.44, "r²SCAN+rVV10": -1.79, "range": "0.82 eV, 55% of their mean size", "signs": "agree"}, "energy_over_that_at_5.2_Å_eV": {"rev-vdW-DF2": -3.94, "RPBE": -3.73, "BEEF-vdW": -3.64, "r²SCAN+rVV10": -4.21, "range": "0.57 eV, 15% of their mean size", "signs": "agree"}, "in_rev-vdW-DF2": {"move_off_the_site_Å": 1.5, "height_over_the_clean_face's_outermost_atoms_Å": 0.99, "nearest_neighbours_Å": {"Rh": [2.72, 2.72, 2.85, 3.09, 3.11]}, "bader_charge_e": -0.03, "largest_move_of_a_film_atom_Å": 0.05, "it_and_its_neighbours_Å": "I 0.00 0.00 0.99; Rh 1.16 -1.02 -1.25; Rh 0.26 1.54 -1.24; Rh 2.53 0.90 0.04; Rh -0.21 -2.93 0.02; Rh -2.01 2.17 0.02"}}, {"site_under_the_outermost_atoms_Å": 1.2, "outcome": "No minimum was found with the guest on that site. DFT's starts ended 2 with the guest over 2.4 Å from the site."}, {"site_under_the_outermost_atoms_Å": 4.0, "the_guest_lies": "in the site", "formation_energy_eV": {"rev-vdW-DF2": 2.1, "RPBE": 2.66, "BEEF-vdW": 2.12, "r²SCAN+rVV10": 2.32, "range": "0.56 eV, 24% of their mean size", "signs": "agree"}, "energy_over_that_at_5.2_Å_eV": {"rev-vdW-DF2": -0.11, "RPBE": -0.1, "BEEF-vdW": -0.09, "r²SCAN+rVV10": -0.09, "range": "0.02 eV, of values near zero", "signs": "agree"}, "in_rev-vdW-DF2": {"move_off_the_site_Å": 0.04, "height_over_the_clean_face's_outermost_atoms_Å": -3.92, "nearest_neighbours_Å": {"Rh": [2.72, 2.72, 2.72, 2.72, 2.73, 2.73, 2.75, 2.77, 2.77, 2.77, 2.77, 2.93]}, "bader_charge_e": 0.38, "largest_move_of_a_film_atom_Å": 0.22, "it_and_its_neighbours_Å": "I 0.00 0.00 -3.92; Rh -1.37 -1.94 -5.23; Rh 1.37 1.94 -5.23; Rh 2.29 -0.65 -5.23; Rh -2.29 0.65 -5.23; Rh 0.91 -2.57 -3.92; Rh -0.91 2.57 -3.92; Rh 0.00 0.00 -6.66; Rh -1.38 -1.94 -2.51; Rh 1.38 1.94 -2.51; Rh 2.30 -0.64 -2.50; Rh -2.30 0.64 -2.50; Rh 0.00 0.00 -0.99"}}, {"site_under_the_outermost_atoms_Å": 5.2, "the_guest_lies": "in the site", "formation_energy_eV": {"rev-vdW-DF2": 2.21, "RPBE": 2.76, "BEEF-vdW": 2.2, "r²SCAN+rVV10": 2.42, "range": "0.56 eV, 23% of their mean size", "signs": "agree"}, "in_rev-vdW-DF2": {"move_off_the_site_Å": 0.08, "height_over_the_clean_face's_outermost_atoms_Å": -5.15, "nearest_neighbours_Å": {"Rh": [2.69, 2.7, 2.7, 2.7, 2.7, 2.73, 2.73, 2.77, 2.81, 2.81, 2.81, 2.81]}, "bader_charge_e": 0.37, "largest_move_of_a_film_atom_Å": 0.13, "it_and_its_neighbours_Å": "I 0.00 0.00 -5.15; Rh 0.00 0.00 -2.45; Rh -1.37 -1.94 -3.88; Rh 1.37 1.95 -3.88; Rh 2.29 -0.65 -3.87; Rh -2.29 0.65 -3.87; Rh 0.91 -2.57 -5.20; Rh -0.91 2.57 -5.20; Rh 0.00 0.00 -7.92; Rh -1.38 -1.94 -6.64; Rh 1.38 1.95 -6.64; Rh 2.30 -0.64 -6.64; Rh -2.30 0.65 -6.64"}}], "doubts": ["Some of these results are doubtful; see the notes after them."], "notes_on_the_results": {"doubts": ["The state at 0.0 Å isn't the lowest that was found. A structure with the guest over 2.4 Å from the site lies 0.21 eV lower, in rev-vdW-DF2 on the structures' mesh, and such structures weren't sought for themselves."]}, "run_times": ["rev-vdW-DF2 single points on a crystal at several volumes in VASP (1 atoms): 361 s on 16 vCPUs (AMD EPYC).", "RPBE single points on a crystal at several volumes in VASP (1 atoms): 28 s on 16 vCPUs (Intel Xeon).", "BEEF-vdW single points on a crystal at several volumes in VASP (1 atoms): 242 s on 16 vCPUs (Intel Xeon).", "r²SCAN+rVV10 single points on a crystal at several volumes in VASP (1 atoms): 82 s on 16 vCPUs (AMD EPYC).", "a search with the learned potential PET-MAD, 5 runs (48 atoms): 38 to 74 s each on 16 vCPUs (AMD EPYC, Intel Xeon).", "rev-vdW-DF2 relaxation of a slab in VASP, with the learned potential PET-MAD choosing the steps, 8 runs (48 atoms): 606 to 2,289 s each on 16 vCPUs (AMD EPYC, Intel Xeon).", "rev-vdW-DF2 single point on a slab in VASP, with Bader's charges by critic2, 4 runs (48 atoms): 566 to 1,036 s each on 16 vCPUs (AMD EPYC, Intel Xeon).", "RPBE, BEEF-vdW and r²SCAN+rVV10 single points on a slab in VASP, 4 runs (48 atoms): 1,880 to 4,546 s each on 16 vCPUs (AMD EPYC).", "rev-vdW-DF2 test for spin in VASP, 4 runs (48 atoms): 5,311 to 8,469 s each on 16 vCPUs (AMD EPYC, Intel Xeon).", "rev-vdW-DF2 relaxation of a molecule, and its single points in four functionals, in VASP, 2 runs (2 atoms): 132 to 291 s each on 16 vCPUs (AMD EPYC, Intel Xeon)."]}